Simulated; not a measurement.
{"formula": "Ca2Bi", "space_group": "I4/mmm", "property": "phonon spectrum", "method": {"name": "harmonic phonons by finite displacements in r²SCAN+rVV10", "program": "The DFT code for the forces and phonopy 4.13 for the interpolation, with our own scripts for the force constants and sums", "known_error": "In our tests of r²SCAN on insulators without moments, the highest optical frequency at Γ, without any longitudinal shift, was typically 1.3% from the measured one (91 crystals) and the entropy at 298 K 1.2% (62), with nine in ten within about 6 and 4%, but one soft polar mode was 30% too low."}, "notes": ["The force constants are from frozen waves at 10 distinct wavevectors, on a superlattice that is at least 13 Å across.", "The band gap in r²SCAN+rVV10 is too small for Born charges, so the LO–TO splitting is left out near Γ, and the top of each band of modes may be too low. So may the highest frequency, and any gap between the bands may be too wide or not be real.", "The sums over the modes are given whether or not the crystal survives to each temperature, and leave out anharmonicity and thermal expansion.", "An instability between the calculated wavevectors could be missed, as could a weak one to a uniform strain.", "The Debye temperature is that of a Debye spectrum with the same mean frequency, and can lie far from the usual one, which rests on the sound waves.", "The dispersion's lines are in the reciprocal axes of the conventional cell, and run from Γ up to the wave that doubles the primitive cell. A point with * is interpolated, which is least sure for the lowest branches, and can make a real mode imaginary. Without the LO–TO splitting, its longitudinal modes may be too low at ζ = 0, and any interpolated point is less sure.", "Wavevectors q are in the reciprocal axes of the conventional cell.", "The vibrations are calculated without spin–orbit coupling, which can shift them with such heavy atoms.", "The remaining notes are on the crystal's structure and ground state.", "Without spin–orbit coupling, the gap in r²SCAN+rVV10 of a compound of Pb, Bi or Po can be far wider than the real one, as it is in PbTe and Bi₂Te₃."], "caution": "Some of these results are doubtful; see the notes after them.", "structure": {"cell": {"a": 4.811, "c": 16.891}, "sites": [["Ca", "4c", 0, 0.5, 0], ["Ca", "4e", 0, 0, 0.1741], ["Bi", "4e", 0, 0, 0.3635]], "relaxed_in": "r²SCAN+rVV10", "starting_structure": "a calculated one from the Materials Project"}, "values": {"has_imaginary_modes": false, "highest_frequency_cm-1": 241, "optical_frequencies_at_gamma_cm-1": [56, 56, 88, 105, 105, 125, 126, 126, 127, 127, 144, 169, 195, 222, 222], "frequencies_at_zone_boundary_cm-1": {"q = (0, 0, 1)": [32, 32, 49, 49, 71, 72, 110, 110, 118, 118, 125, 130, 130, 144, 181, 194, 222, 222], "q = (1/2, 0, 1/2)": [55, 60, 62, 63, 75, 75, 102, 105, 111, 121, 138, 149, 176, 178, 181, 186, 194, 200], "q = (1/2, 1/2, 0)": [61, 62, 65, 67, 72, 74, 82, 83, 98, 103, 107, 129, 156, 160, 161, 168, 237, 241]}, "dispersion_cm-1": {"(ζ, 0, 0)": {"ζ = 0": [0, 0, 0, 56, 56, 88, 105, 105, 125, 126, 126, 127, 127, 144, 169, 195, 222, 222], "ζ = 1/4*": [38, 38, 54, 58, 62, 84, 105, 112, 118, 120, 136, 137, 145, 152, 172, 197, 211, 215], "ζ = 1/2": [55, 60, 60, 66, 71, 78, 102, 105, 111, 125, 132, 153, 172, 176, 185, 186, 195, 198], "ζ = 3/4*": [46, 51, 54, 56, 74, 75, 100, 109, 115, 126, 128, 138, 144, 168, 183, 188, 210, 211], "ζ = 1": [32, 32, 49, 49, 71, 72, 110, 110, 118, 118, 125, 130, 130, 144, 181, 194, 222, 222]}, "(ζ, ζ, 0)": {"ζ = 0": [0, 0, 0, 56, 56, 88, 105, 105, 125, 126, 126, 127, 127, 144, 169, 195, 222, 222], "ζ = 1/8*": [25, 27, 42, 58, 58, 86, 105, 113, 116, 121, 123, 137, 143, 145, 172, 196, 208, 227], "ζ = 1/4": [44, 48, 63, 64, 66, 81, 103, 109, 109, 113, 122, 147, 149, 161, 170, 191, 195, 235], "ζ = 3/8*": [56, 61, 65, 68, 70, 77, 92, 95, 105, 105, 123, 127, 151, 158, 161, 178, 227, 239], "ζ = 1/2": [61, 62, 65, 67, 72, 74, 82, 83, 98, 103, 107, 129, 156, 160, 161, 168, 237, 241]}, "(0, 0, ζ)": {"ζ = 0": [0, 0, 0, 56, 56, 88, 105, 105, 125, 126, 126, 127, 127, 144, 169, 195, 222, 222], "ζ = 1/4*": [11, 11, 21, 55, 55, 88, 106, 106, 124, 124, 125, 128, 128, 147, 170, 196, 222, 222], "ζ = 1/2": [21, 21, 41, 53, 53, 85, 107, 107, 122, 122, 125, 129, 129, 149, 173, 196, 222, 222], "ζ = 3/4*": [29, 29, 51, 51, 58, 81, 109, 109, 119, 119, 125, 130, 130, 146, 179, 195, 222, 222], "ζ = 1": [32, 32, 49, 49, 71, 72, 110, 110, 118, 118, 125, 130, 130, 144, 181, 194, 222, 222]}}, "density_of_states": {"bin_width_cm-1": 20, "percent_of_modes": [0, 2, 12, 18, 6, 16, 11, 9, 10, 8, 4, 5, 0]}, "mean_frequency_cm-1": 121, "mean_frequency_by_element_cm-1": {"Ca": 147, "Bi": 68}, "debye_temperature_of_the_mean_frequency_K": 232, "widest_gap_cm-1": 0, "zero_point_energy_meV_per_atom": 22.4, "vibrational_free_energy_meV_per_atom": {"50 K": 21, "100 K": 15, "200 K": -11, "298 K": -49, "600 K": -209, "1000 K": -481}, "vibrational_entropy_J_per_K_mol_atoms": {"50 K": 6.5, "100 K": 17.2, "200 K": 32.1, "298 K": 41.6, "600 K": 58.7, "1000 K": 71.4}, "isochoric_heat_capacity_J_per_K_mol_atoms": {"50 K": 11.3, "100 K": 19.2, "200 K": 23.2, "298 K": 24.1, "600 K": 24.7, "1000 K": 24.9}, "isochoric_specific_heat_at_298_K_J_per_g_K": 0.25, "mean_on_site_force_constant_N_per_m": {"Ca": 56, "Bi": 64}, "rms_displacement_along_one_axis_at_298_K_Å": {"Ca": 0.115, "Bi": 0.101}, "rms_displacement_along_one_axis_at_0_K_Å": {"Ca": 0.057, "Bi": 0.036}, "rms_displacement_by_axis_at_298_K_Å": {"Ca": {"c": 0.109, "perpendicular to c": 0.118}, "Bi": {"c": 0.09, "perpendicular to c": 0.106}}}, "ground_state": {"method": "r²SCAN+rVV10", "program": "dft", "energy_above_hull_meV_per_atom": 0, "magnetic_order": "none"}, "notes_on_the_results": {"notes": ["With so small a gap the electrons are smeared by 0.15 eV, as a metal's are, which can put some of them across it.", "The zone's boundary is listed only where a wave doubles the cell. The softest mode there has 80% of its kinetic energy on Bi and 20% on Ca, and moves the atoms mostly perpendicular to c.", "The spectrum has no gap wider than 6 cm⁻¹."]}, "run_times": {"this_property": ["r²SCAN+rVV10 single point (6 atoms, 512 k-points): 16 s on 4 vCPUs (AMD EPYC).", "r²SCAN+rVV10 single point, 9 runs: from 21 s (6 atoms, 512 k-points) to 61 s (12 atoms, 256 k-points) on 16 vCPUs (AMD EPYC), summing to 4.9 min.", "r²SCAN+rVV10 single point, 30 runs: from 33 s (12 atoms, 256 k-points) to 1.9 min (24 atoms, 128 k-points) on 16 vCPUs (AMD EPYC), summing to 37 min.", "phonopy, phonon spectrum and thermal properties from given force constants (6 atoms): 2 s on 4 vCPUs (AMD EPYC).", "phonopy, phonon density of states from given force constants (6 atoms): 2 s on 4 vCPUs (AMD EPYC).", "phonopy, phonon dispersion from given force constants (6 atoms): 2 s on 4 vCPUs (AMD EPYC).", "Together these used 11 vCPU-hours."]}}